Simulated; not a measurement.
{"title": "Selective deposition: MoO₂(acac)₂ [bis(acetylacetonato)dioxomolybdenum] on a layer of the inhibitor aniline on bare Mo(110)", "layer": {"each_molecule_binds_by": "aniline → C₆H₆N* + ½ H₂", "molecules_in_the_full_cell": 4, "molecules_per_nm2": 2.6, "note": "The layer is taken as given here, whether or not it would form and last at a process's temperature."}, "notation": "A star marks what is bound to the surface, and an inhibitor's group is written as its formula in square brackets.", "series": [{"series": "Selective deposition: MoO₂(acac)₂ [bis(acetylacetonato)dioxomolybdenum] on a layer of aniline on each surface", "what_changes": "the surface"}, {"series": "Selective deposition: each precursor on a layer of aniline on bare Mo(110)", "what_changes": "the precursor"}, {"series": "Selective deposition: MoO₂(acac)₂ [bis(acetylacetonato)dioxomolybdenum] on a layer of each inhibitor on bare Mo(110)", "what_changes": "the inhibitor"}], "method": {"slab": "The slab was cut from the bulk crystal, with 4 atomic layers. The lowest 2 are held at the bulk's places. Its pattern was then repeated in a wider cell. Learned potentials proposed the layer's packing. For this record DFT relaxed all but the 44 held atoms of the slab's 140 (Mo₈₈C₂₄H₂₄N₄), in a periodic cell of 12.96 by 13.34 Å at 117° (1.54 nm²) that is 30 Å high. Those atoms and that height are the full layer's.", "dft": "Plane-wave PAW DFT, with a cutoff of 540 eV (around which the plane waves fade out), a 2×2 mesh of k-points shifted from Γ by 0.5 and 0.5 of a step, Gaussian smearing of 0.2 eV and a dipole correction. Each gas is one molecule in a box, at the same cutoff. Structures were converged on r²SCAN+rVV10's own forces, to 0.05 eV/Å, or at worst 0.1, unless a doubt says otherwise, by our optimiser, in which a learned potential only chooses the next point. Each energy is then a single point with a search for lower electronic states, magnetic ones included. The values in optB88-vdW and rev-vdW-DF2 are such single points on r²SCAN+rVV10's structures, and not those methods' own minima or saddles.", "search": "The structures were proposed by the potential PET-MAD (PET-MAD-S 1.6, learned from r²SCAN without spin), with D3(BJ) added. For binding, the whole precursor was dropped on the layer from up to 32 starts, and the lowest were briefly annealed with the layer. A reaction's own start counts as bound too, unless the potential's way in to it has a hump that would hinder it. A lower start behind such a hump is noted, or listed as a reaction if it binds by over 1.8 eV. Each search's energies count from the lowest, in DFT, of a few forms of the layer alone, among them any lower one that it had itself made. These reactions were searched, unless a note says otherwise: the sort that is fastest on the clean face and up to two others, at the roomiest places that the layer leaves, and the likeliest of a few sorts of attack on the inhibitor. For each, the precursor was lowered into the layer from up to 32 starts, held with its bonds half made, and annealed. The lowest structures were climbed to saddles, or scanned along those bonds. Where the top was low, the precursor was also drawn back out by stages, to look for a higher point on its way in. DFT then converged the best path's top and its products, but didn't follow the path between them. A saddle has a negative curvature in DFT along the reacting bonds, and may have soft unstable motions besides. Where none was reached, the top is a structure that springs held, without the springs' energy, which can lie above or below the true saddle. Where the way in has a top too, the values are for the one whose free energy at 500 K is estimated to be higher, and each rate takes whichever is higher by its own method and temperature. A second learned potential also annealed some of the best structures, and its structure is used where DFT found that clearly lower. A lower pose or path, or another reaction altogether, may exist.", "warnings": "The optimiser's points go through the program's interface for dynamics, which can warn of a trajectory's energy whenever the search jumps to an unrelated structure. A real change of electronic state at a given structure shows against its single point, and is then listed as a doubt.", "states": "All of these are r²SCAN+rVV10's, unless a key names another method. An atom's number is its place in the cell, and a bonded neighbour is any atom within about 1.3 times the sum of the covalent radii, which at a saddle can be a mere contact. Energies count from the surface before the step, with any arriving gas far away. Atoms' moments are Hirshfeld's. The dipole is the whole cell's, and is positive where its positive end is on top. The room above a site is the mean distance to the inhibitors' nearest heavy atom from points 1.5, 3 and 4.5 Å above it, each counted up to 6 Å. Positions are those of the precursor and the atoms that hold it, with the vacuum along +z.", "rates": "Rates are by transition-state theory, from each named method's energies on r²SCAN+rVV10's structures, with a value for each temperature. The spread is the range of the methods' logarithms. rev-vdW-DF2 and optB88-vdW are close kin, so their agreement shows little. Gases are ideal, with their translation, rigid rotation, symmetry number and spin. Estimated vibrations come from a rule of ours, which turns a gas's rigid motions into soft vibrations and is fitted to calculated ones, so their prefactors are only typical ones. On 919 calculated states, most of them outside that fit, it misses the free energy's thermal part by 12% on average (about 13-fold in a rate at 280 °C), and by far more with bulky ligands, so it's shifted to match a like calculated state where there is one. For a bulky precursor that is bonded or reacting on an insulator's layer, that shift instead comes from fits of ours to how tightly its structure is held, made on about 4,000 calculated states. With each face left out in turn, they miss those states' thermal part by 5% on average (about threefold in a rate at 250 °C). They're less sure in the most crowded states, and at a top that is no saddle. On a conductor's layer the same fits are used, and are less sure, since they were made on insulators. They're corrected there by half of their mean miss on the clean face, for that precursor or else for others. Every site is taken to cover 0.2 nm², to match the calculated one, to ignore its neighbours and to trap each molecule that strikes it while it's empty. Desorption follows from that by detailed balance. “At once” marks a constant over kT/h, about 10¹³ s⁻¹, where this theory fails and no spread is given. A reaction's rate is how fast an unreacted site is converted for good, if that were its only reaction. A product can fall back until its by-product leaves, or until a further step uses it up, which is assumed to take a second. Only the time that a site spends unreacted is counted, so a rate can exceed that step's. An H atom that splits off an arriving molecule on a metal is assumed not to return. The rate includes the wait for a molecule, so it can't exceed the collisions, and methods that all reach that limit may still differ on the barrier. Tunnelling, other conformers and a weakly bound molecule's free gliding are left out, so the spread isn't the whole error. These are single steps on an ideal face, and not rates of growth."}, "known_errors": ["This method's transition states missed our check against measurements: r²SCAN+rVV10 put 18 of 19, mostly of small molecules on silicon and metals, lower against the gas than experiments do, and was off by 0.38 eV on average (76% of their mean size, or 3.7 decades in a rate at 250 °C), and rev-vdW-DF2 by 0.30 eV (59%). A second check judged r²SCAN+rVV10's mean errors by pass marks that we fixed beforehand. Its measurements are mostly of small molecules, and its desorptions mostly of weakly bound ones, near 200 K. The 55 free-energy barriers to desorption from metals were 22% off, mostly too high, which passes, but is no better than guessing one value for all (rev-vdW-DF2 was 30% off, mostly too low, and misses). Without Au and Ag r²SCAN+rVV10's error is 32%, which would miss. The 31 on bare oxides and graphite were 18% off, which passes (rev-vdW-DF2 was 29% off, and misses). The 20 prefactors of desorption were 1.5 decades off, mostly too high, which only just passes, but is no better than guessing one value for all. The 16 free-energy barriers to a first reaction on metals were 26% off, mostly too low, which misses (rev-vdW-DF2 was 26% off, mostly too low, and misses). The 14 free-energy barriers to a layer's decomposition on metals were 51% off, mostly too high, which misses, and is no better than guessing one value for all (rev-vdW-DF2 was 50% off, and misses). The worst was four times too high, in a perfect layer that left its fragments no free site, and 3 more layers gave no value. The 10 chances that a precursor reacts at a collision were 4.2 decades off, too high in 8, which misses, and is no better than guessing one value for all (rev-vdW-DF2 was 4.0 decades off, too high in 8, and misses). About half of those references are our estimates from the dose that saturates a face, whereas the calculation is for its best site. The 12 chances that H₂ or CH₄ reacts at a collision with a metal were 1.6 decades off, too high in 12, which passes (rev-vdW-DF2 was 1.0 decades off, too high in 10, and passes). The 43 full layers' densities were 27% off, which misses. On metals the outcome was right for 42 of 43 molecules that react on heating, and 18 of 27 that leave whole, which misses. Another 5 of its slowest cases hadn't ended. No rate was checked for a precursor of Mo, Ru or Hf, on a native oxide, or for any precursor on a layer.", "The layer is one packing in a small periodic cell, on an ideal slab, and a missing molecule repeats in every cell. A real layer has a range of gaps, and boundaries and dirt, and can spread aside to make room. A co-reactant can also change it, as by hydrolysing a silane's remaining ligands. So these numbers don't say whether a real film grows. No barrier in a layer has been checked against a measurement.", "Forty cases on layers were searched again, from another seed and with twice the effort. In r²SCAN+rVV10, 76 bound states moved by 0.06 eV on average (5% of the binding), and three were lower by 0.2 to 0.9 eV. 126 reactions' tops moved by 0.15 eV (13% of their mean distance from the gas's level): 12 were lower by 0.2 to 1.3 eV, and 14 higher by 0.2 to 1.0. So the fastest rate at 250 °C moved over a hundredfold on 17 of 75 faces. Both searches share their potentials and their rules for sites, and can miss the same path.", "Outside the rates, energies are electronic ones, extrapolated to no smearing, with no zero-point, thermal or entropy terms and no spin–orbit coupling. They hold for this slab and coverage, and the slab's size wasn't varied for this case.", "These are calculated steps on ideal slabs, and no forecast of whether or where a film grows, even where the methods agree. A rule that we built on such steps called 22 of 50 published cases of selective deposition rightly (44%), where always saying “no selectivity” gets 25."], "on_the_full_layer": {"the_layer_alone": {"room_above_the_roomiest_site_Å": 2.8, "work_function_eV": 3.11, "dipole_e_Å": 1.47}, "binding": {"value": {"quantity": "adsorption energy of the whole precursor, which is negative where it binds", "eV": {"r²SCAN+rVV10": -1.18, "optB88-vdW": -1.34, "rev-vdW-DF2": -1.03}, "agreement": "The slab's 3 methods with dispersion agree on the sign, and span 0.31 eV, or 26% of r²SCAN+rVV10's value."}, "held_by": "hydrogen bonding of its O to an inhibitor's H", "shortest_distances_Å": {"its O to an inhibitor's H": 2.05}, "height_of_its_Mo_above_the_undisturbed_layer's_highest_heavy_atom_Å": 3.0, "bader_charge_of_the_bound_molecule_e": -0.35}, "reactions": [{"sort": "scission of one of its C–H bonds", "equation": "MoO₂(acac)₂ → C₁₀H₁₃MoO₆* + H*, by C–H scission", "outcome": "DFT converged a saddle, which in the learned potential leads from the whole precursor to the products. On the way in between the inhibitors, the potential found no hump that lay above both its own top of the reaction and a level 1.1 eV under the gas.", "doubts": ["Some of these results are doubtful; see the notes after them."], "values": [{"quantity": "energy of the saddle, from the layer and the gas apart", "eV": {"r²SCAN+rVV10": 0.37, "optB88-vdW": 0.27, "rev-vdW-DF2": 0.52}, "agreement": "The slab's 3 methods with dispersion agree on the sign, and span 0.25 eV, or 68% of r²SCAN+rVV10's value."}, {"quantity": "barrier, from the bound precursor to the saddle", "eV": {"r²SCAN+rVV10": 1.55, "optB88-vdW": 1.61, "rev-vdW-DF2": 1.54}, "agreement": "The slab's 3 methods with dispersion span 0.07 eV, or 5% of r²SCAN+rVV10's value."}, {"quantity": "that top less the same reaction's on the clean face, each from its own reactants apart, in its own cell and at its own best site, which needn't be the same one", "eV": {"r²SCAN+rVV10": 6.9, "optB88-vdW": 6.0, "rev-vdW-DF2": 6.35}, "agreement": "The slab's 3 methods with dispersion agree on the sign, and span 0.90 eV, or 13% of r²SCAN+rVV10's value."}, {"quantity": "reaction energy with all the products on the surface, from the layer and the gas apart", "eV": {"r²SCAN+rVV10": -1.06, "optB88-vdW": -1.12, "rev-vdW-DF2": -0.82}, "agreement": "The slab's 3 methods with dispersion agree on the sign, and span 0.30 eV, or 28% of r²SCAN+rVV10's value."}], "states": [{"state": "the reaction's top", "energy_eV": 0.37, "lengths_Å": {"C144–H151": 1.7, "H151–Mo80": 2.24, "C144–Mo80": 3.8}, "height_of_its_Mo_above_the_undisturbed_layer's_highest_heavy_atom_Å": 3.1, "bonded_neighbours_Å": {"Mo80": "10 Mo at 2.59 to 3.27", "C144": "H153 1.08, H152 1.08, C145 1.42", "H151": "none"}, "bader_charges_e": {"Mo80": 0.1, "C144": -0.11, "H151": -0.16}, "work_function_eV": 3.69, "dipole_e_Å": 0.97}, {"state": "the products on the surface", "energy_eV": -1.06, "lengths_Å": {"C144–H151": 4.6, "H151–Mo80": 1.88, "C144–Mo80": 4.93}, "height_of_its_Mo_above_the_undisturbed_layer's_highest_heavy_atom_Å": 3.1, "bonded_neighbours_Å": {"Mo80": "H151 1.88, 10 Mo at 2.58 to 3.21", "C144": "H153 1.08, H152 1.08, C145 1.36", "H151": "Mo80 1.88, Mo70 1.88, Mo75 1.95"}, "bader_charges_e": {"Mo80": 0.2, "C144": -0.11, "H151": -0.45}, "work_function_eV": 4.17, "dipole_e_Å": 0.57}], "notes_on_the_results": {"doubts": ["Its product has a MoC₁₀H₁₃O₆ with no bond to the face or the layer. Whether that would stay wasn't calculated."]}}, {"sort": "scission of its Mo–O bond", "equation": "MoO₂(acac)₂ → MoO(acac)₂* + O*"}, {"sort": "an attack at the inhibitor's own N–H", "equation": "[C₆H₅N]H* + MoO₂(acac)₂ → [C₆H₅N]MoO(OH)(acac)₂*", "outcome": "Its products didn't keep their bonds as DFT relaxed them."}], "rates": {"celsius": [150, 250, 350], "gas_pressure_Pa": 10, "log10_collisions_with_a_site_per_second": [4.2, 4.1, 4.1], "the_whole_molecule": {"vibrations": "estimated", "entropy_of_adsorption_J_per_mol_K_at_250_C_and_1_bar": -204, "desorption": {"log10_prefactor_per_second_at_250_C": 18.6, "arrhenius_activation_energy_eV_at_250_C": {"r²SCAN+rVV10": 1.07, "rev-vdW-DF2": 0.91, "optB88-vdW": 1.23}, "log10_rate_constant_per_second": {"r²SCAN+rVV10": [5.8, 8.3, 9.9], "rev-vdW-DF2": [7.7, 9.8, 11.2], "optB88-vdW": [3.9, 6.8, 8.6], "spread": [3.8, 3.0, 2.6]}}, "log10_share_of_sites_taken_if_it_did_not_react": {"r²SCAN+rVV10": [-1.7, -4.2, -5.8], "rev-vdW-DF2": [-3.5, -5.7, -7.1], "optB88-vdW": [-0.2, -2.7, -4.6], "spread": [3.3, 3.0, 2.5]}}, "reactions": [{"equation": "MoO₂(acac)₂ → C₁₀H₁₃MoO₆* + H*, by C–H scission", "note": "By r²SCAN+rVV10 at 350 °C its H could return within a second, so its rate holds only if that H is carried off.", "vibrations": "estimated", "over_its_transition_state_from_the_bound_molecule": {"log10_prefactor_per_second_at_250_C": 9.5, "log10_rate_constant_per_second": {"r²SCAN+rVV10": [-6.7, -3.6, -1.5], "rev-vdW-DF2": [-6.6, -3.6, -1.5], "optB88-vdW": [-7.4, -4.1, -2.0], "spread": [0.8, 0.5, 0.5]}}, "log10_rate_per_site_per_second_if_it_were_the_only_reaction": {"r²SCAN+rVV10": [-8.4, -7.8, -7.4], "rev-vdW-DF2": [-10.1, -9.2, -8.6], "optB88-vdW": [-7.6, -6.8, -6.5], "spread": [2.5, 2.4, 2.1]}}, {"equation": "MoO₂(acac)₂ → MoO(acac)₂* + O*"}]}}, "on_the_layer_with_one_molecule_missing": {"the_layer_alone": {"room_above_the_roomiest_site_Å": 3.7, "work_function_eV": 3.27, "dipole_e_Å": 1.34}, "binding": {"value": {"quantity": "adsorption energy of the whole precursor, which is negative where it binds", "eV": {"r²SCAN+rVV10": -5.44, "optB88-vdW": -5.1, "rev-vdW-DF2": -4.85}, "agreement": "The slab's 3 methods with dispersion agree on the sign, and span 0.59 eV, or 11% of r²SCAN+rVV10's value."}, "held_by": "bonding of its Mo to the face's Mo, bonding of its O to the face's Mo and hydrogen bonding of its O to an inhibitor's H", "shortest_distances_Å": {"its Mo to the face's Mo": 2.62}, "height_of_its_Mo_above_the_undisturbed_layer's_highest_heavy_atom_Å": -0.2, "bader_charge_of_the_bound_molecule_e": -2.41}, "reactions": [{"sort": "scission of one of its C–H bonds", "equation": "MoO₂(acac)₂ → C₁₀H₁₃MoO₆* + H*, by C–H scission", "outcome": "DFT converged a saddle, which in the learned potential leads from the whole precursor to the products. On the way in between the inhibitors, the potential found no hump that lay above both its own top of the reaction and a level 1.1 eV under the gas.", "values": [{"quantity": "energy of the saddle, from the layer and the gas apart", "eV": {"r²SCAN+rVV10": -4.42, "optB88-vdW": -3.87, "rev-vdW-DF2": -3.79}, "agreement": "The slab's 3 methods with dispersion agree on the sign, and span 0.63 eV, or 14% of r²SCAN+rVV10's value."}, {"quantity": "barrier, from the bound precursor to the saddle", "eV": {"r²SCAN+rVV10": 1.02, "optB88-vdW": 1.23, "rev-vdW-DF2": 1.06}, "agreement": "The slab's 3 methods with dispersion span 0.21 eV, or 21% of r²SCAN+rVV10's value."}, {"quantity": "that top less the same reaction's on the clean face, each from its own reactants apart, in its own cell and at its own best site, which needn't be the same one", "eV": {"r²SCAN+rVV10": 2.11, "optB88-vdW": 1.86, "rev-vdW-DF2": 2.04}, "agreement": "The slab's 3 methods with dispersion agree on the sign, and span 0.25 eV, or 12% of r²SCAN+rVV10's value."}, {"quantity": "reaction energy with all the products on the surface, from the layer and the gas apart", "eV": {"r²SCAN+rVV10": -5.39, "optB88-vdW": -4.74, "rev-vdW-DF2": -4.53}, "agreement": "The slab's 3 methods with dispersion agree on the sign, and span 0.86 eV, or 16% of r²SCAN+rVV10's value."}], "notes": ["In rev-vdW-DF2 the atoms' moments differ much from r²SCAN+rVV10's in the reaction's top."], "states": [{"state": "the reaction's top", "energy_eV": -4.42, "lengths_Å": {"C150–H158": 1.61, "H158–Mo87": 1.83, "C150–Mo87": 2.42}, "height_of_its_Mo_above_the_undisturbed_layer's_highest_heavy_atom_Å": 0.2, "bonded_neighbours_Å": {"Mo87": "H158 1.83, H157 2.02, C150 2.42, 10 Mo at 2.65 to 3.24", "C150": "H156 1.08, H157 1.13, C149 1.41, Mo87 2.42", "H158": "Mo87 1.83, Mo86 2.07"}, "bader_charges_e": {"Mo87": 0.24, "C150": -0.2, "H158": -0.17}, "moments_muB": {"cell": 1.05, "Mo87": 0.0, "C150": 0.0, "H158": 0.0}, "work_function_eV": 2.88, "dipole_e_Å": 1.66}, {"state": "the products on the surface", "energy_eV": -5.39, "lengths_Å": {"C150–H158": 2.65, "H158–Mo87": 1.9, "C150–Mo87": 2.32}, "height_of_its_Mo_above_the_undisturbed_layer's_highest_heavy_atom_Å": 0.5, "bonded_neighbours_Å": {"Mo87": "H158 1.90, C150 2.32, 10 Mo at 2.53 to 3.39", "C150": "H157 1.09, H156 1.09, C149 1.44, Mo87 2.32", "H158": "Mo87 1.90, Mo68 1.92, Mo86 1.94"}, "bader_charges_e": {"Mo87": 0.37, "C150": -0.25, "H158": -0.46}, "moments_muB": {"cell": 1.63, "Mo87": 0.0, "C150": 0.0, "H158": 0.0}, "work_function_eV": 2.84, "dipole_e_Å": 1.69}], "positions_Å": {"the reaction's top": "Mo76 12.28 13.07 12.69; Mo77 11.84 10.28 12.74; Mo78 11.32 7.52 12.64; Mo81 9.55 12.38 12.62; Mo82 9.08 9.63 12.64; Mo86 6.90 11.85 12.74; Mo87 6.47 9.16 12.68; Mo128 10.88 10.24 15.17; O129 11.62 8.68 14.19; O130 11.09 11.92 13.93; C131 9.14 12.82 18.22; C132 10.22 12.12 17.46; O133 9.84 11.55 16.38; C134 11.53 12.09 17.94; C135 12.62 11.50 17.29; C136 13.99 11.57 17.89; O137 12.56 10.90 16.15; H138 8.64 13.54 17.56; H139 8.38 12.09 18.51; H140 9.51 13.33 19.10; H141 11.73 12.59 18.88; H142 14.50 10.61 17.76; H143 13.97 11.84 18.94; H144 14.57 12.33 17.35; C145 9.91 8.35 18.90; C146 9.69 8.77 17.48; O147 10.77 9.00 16.81; C148 8.41 8.88 16.97; C149 8.10 9.08 15.61; C150 6.80 9.01 15.07; O151 9.07 9.31 14.73; H152 8.98 8.17 19.43; H153 10.49 9.12 19.42; H154 10.51 7.44 18.92; H155 7.57 8.67 17.63; H156 6.04 9.02 15.84; H157 6.61 8.12 14.40; H158 6.75 10.29 14.09"}}], "not_searched": ["No further reaction was searched, since in the learned potential the precursor reacts freely with the face itself."], "note_on_the_rates": "The bound precursor hardly leaves at these temperatures, so its metal is taken up however slowly it then reacts.", "rates": {"celsius": [150, 250, 350], "gas_pressure_Pa": 10, "log10_collisions_with_a_site_per_second": [4.2, 4.1, 4.1], "the_whole_molecule": {"vibrations": "estimated", "entropy_of_adsorption_J_per_mol_K_at_250_C_and_1_bar": -277, "desorption": {"log10_prefactor_per_second_at_250_C": 22.4, "arrhenius_activation_energy_eV_at_250_C": {"r²SCAN+rVV10": 5.39, "rev-vdW-DF2": 4.8, "optB88-vdW": 5.05}, "log10_rate_constant_per_second": {"r²SCAN+rVV10": [-41.9, -29.6, -21.3], "rev-vdW-DF2": [-34.8, -23.9, -16.5], "optB88-vdW": [-37.8, -26.3, -18.5], "spread": [7.1, 5.7, 4.8]}}, "log10_share_of_sites_taken_if_it_did_not_react": {"r²SCAN+rVV10": [0.0, 0.0, 0.0], "rev-vdW-DF2": [0.0, 0.0, 0.0], "optB88-vdW": [0.0, 0.0, 0.0], "spread": [0.0, 0.0, 0.0]}}, "reactions": [{"equation": "MoO₂(acac)₂ → C₁₀H₁₃MoO₆* + H*, by C–H scission", "note": "By r²SCAN+rVV10 at 150 °C its H could return within a second, so its rate holds only if that H is carried off.", "vibrations": "estimated", "over_its_transition_state_from_the_bound_molecule": {"log10_prefactor_per_second_at_250_C": 13.1, "arrhenius_activation_energy_eV_at_250_C": {"r²SCAN+rVV10": 0.89, "rev-vdW-DF2": 0.93, "optB88-vdW": 1.1}, "log10_rate_constant_per_second": {"r²SCAN+rVV10": [2.5, 4.5, 5.9], "rev-vdW-DF2": [2.0, 4.1, 5.6], "optB88-vdW": [0.1, 2.6, 4.3], "spread": [2.4, 1.9, 1.6]}}, "log10_reverse_rate_constant_per_second": {"r²SCAN+rVV10": [1.5, 3.6, 5.1], "rev-vdW-DF2": [4.1, 5.8, 6.9], "optB88-vdW": [2.8, 4.7, 6.0], "spread": [2.6, 2.2, 1.8]}, "log10_chance_that_a_colliding_molecule_reacts_before_it_leaves": {"r²SCAN+rVV10": [0.0, 0.0, 0.0], "rev-vdW-DF2": [0.0, 0.0, 0.0], "optB88-vdW": [0.0, 0.0, 0.0], "spread": [0.0, 0.0, 0.0]}, "log10_rate_per_site_per_second": {"r²SCAN+rVV10": [2.5, 4.0, 4.1], "rev-vdW-DF2": [2.0, 3.8, 4.1], "optB88-vdW": [0.1, 2.5, 3.9], "spread": [2.4, 1.5, 0.2]}}]}}, "run_times": ["annealing of the layer with the learned potential PET-MAD and D3(BJ), 2 runs (127 to 140 atoms): 355 to 423 s each on 16 vCPUs (AMD EPYC).", "search for the precursor's poses on the layer with the learned potential PET-MAD and D3(BJ), 2 runs (158 to 171 atoms): 968 to 1,172 s each on 16 vCPUs (AMD EPYC).", "search for the precursor's reaction in the layer with the learned potential PET-MAD and D3(BJ), 4 runs (158 to 171 atoms): 2,845 to 4,122 s each on 16 vCPUs (AMD EPYC, Intel Xeon).", "r²SCAN+rVV10 relaxation of a molecule in the DFT code, with the learned potential PET-MAD choosing the steps (31 atoms): 45 s on 16 vCPUs (AMD EPYC).", "r²SCAN+rVV10 single point of a molecule in the DFT code, with a search for lower electronic states (31 atoms): 78 s on 16 vCPUs (AMD EPYC).", "r²SCAN+rVV10 relaxation, with the learned potential PET-MAD choosing the steps, 14 runs (127 to 171 atoms): 128 to 3,201 s each on 16 vCPUs (AMD EPYC, Intel Xeon).", "anneals by molecular dynamics, and relaxations with a learned potential, and not DFT, 7 runs (158 to 171 atoms): 137 to 169 s each on one shared H100.", "r²SCAN+rVV10 single point, with a search for lower electronic states, 10 runs (127 to 171 atoms): 1,535 to 5,274 s each on 16 vCPUs (AMD EPYC, Intel Xeon).", "r²SCAN+rVV10 search for a saddle in the DFT code, with the learned potential PET-MAD choosing the steps, 6 runs (158 to 171 atoms): 773 to 3,161 s each on 16 vCPUs (AMD EPYC, Intel Xeon).", "rev-vdW-DF2 single point, with a search for lower electronic states, 7 runs (127 to 171 atoms): 676 to 2,480 s each on 16 vCPUs (AMD EPYC, Intel Xeon).", "optB88-vdW single point, with a search for lower electronic states, 7 runs (127 to 171 atoms): 639 to 1,872 s each on 16 vCPUs (AMD EPYC, Intel Xeon).", "rev-vdW-DF2 single point of a molecule in the DFT code, with a search for lower electronic states (31 atoms): 27 s on 16 vCPUs (AMD EPYC).", "optB88-vdW single point of a molecule in the DFT code, with a search for lower electronic states (31 atoms): 25 s on 16 vCPUs (AMD EPYC).", "rev-vdW-DF2 single point, with a search for lower electronic states, 3 runs (158 to 171 atoms): 330 to 1,366 s each on 32 vCPUs (AMD EPYC, Intel Xeon).", "optB88-vdW single point, with a search for lower electronic states, 3 runs (158 to 171 atoms): 292 to 1,496 s each on 32 vCPUs (AMD EPYC, Intel Xeon).", "r²SCAN+rVV10 search for a saddle in the DFT code, with the learned potential PET-MAD choosing the steps (158 atoms): 1,078 s on 32 vCPUs (Intel Xeon).", "r²SCAN+rVV10 single point, with a search for lower electronic states, 2 runs (158 atoms): 929 to 1,375 s each on 32 vCPUs (Intel Xeon).", "r²SCAN+rVV10 relaxation, with the learned potential PET-MAD choosing the steps (158 atoms): 1,351 s on 32 vCPUs (Intel Xeon)."]}